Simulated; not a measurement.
{"formula": "HfNi2Pt", "space_group": "P4/mmm", "property": "surface energy and work function", "of": {"face": "(0 0 1)", "terminations": ["2 Ni, with HfPt at 1.87 Å beneath it as cut", "HfPt, with 2 Ni at 1.87 Å beneath it as cut"]}, "method": {"name": "r²SCAN on a slab", "program": "dft", "known_error": "In our r²SCAN tests, work functions were 0.2 eV too low on average and up to 0.7 (37 faces of 16 crystals), and five elements' mean surface energies within 21% of measurement; compounds' are untested."}, "notes": ["The slab has no spin, so any moment that Ni would take up at the face is left out.", "The surface stress is rough: in our test on one face of a metal, it went from 0.8 to 1.9 N/m with the mesh and the thickness.", "The cut breaks 27.1 Hf–Ni (2.68 Å) and 27.1 Ni–Pt (2.68 Å) bonds per nm², for the two new faces together.", "The slab's two sides differ, so its energy and stress are their means, and any pair of numbers is in the order of the terminations.", "The slab is bare and stoichiometric. A learned potential (PET-OMat) chose its cut and starting positions, from which r²SCAN relaxed it, with its middle held. A reconstruction may have been missed, and no other thickness was tried.", "The values leave out spin–orbit coupling."], "structure": {"cell": {"a": 3.844, "c": 3.746}, "sites": [["Hf", "1a", 0, 0, 0], ["Ni", "2e", 0, 0.5, 0.5], ["Pt", "1c", 0.5, 0.5, 0]], "relaxed_in": "r²SCAN", "starting_structure": "a calculated one from the Alexandria database", "slab": {"atoms": 16, "thickness_A": 15.0, "surface_cell": {"a": 3.84, "b": 3.84, "gamma": 90.0}}}, "values": {"mean_surface_energy_J_per_m2": 2.44, "work_function_eV": [4.42, 4.44], "mean_tensile_surface_stress_averaged_over_directions_N_per_m": 2.6, "outer_atoms_move_out_from_slab_middle_A": [{"Ni": -0.1}, {"Hf": 0.09, "Pt": -0.12}]}, "ground_state": {"method": "r²SCAN", "program": "dft", "energy_above_hull_meV_per_atom": 7, "magnetic_order": "none"}, "notes_on_the_results": {"notes": ["The remaining notes are on the crystal's structure and ground state.", "The crystal lies 7 meV per atom above another structure of this formula, one built by analogy with a form of HfTiNi₂, in space group Cmcm."]}, "run_times": {"this_property": ["The learned potential PET-OMat, first guess at the structure, which DFT may not use (4 atoms): 10 s on 4 vCPUs (AMD EPYC).", "The learned potential PET-OMat, screening and relaxations of candidate slabs, 3 runs (at most 112 atoms): from 28 s (1 face) to 67 s (13 faces) on 16 vCPUs, summing to 2.1 min.", "r²SCAN relaxation in a fixed cell, 3 runs (cell with vacuum): from 10 s (16 atoms, 100 k-points, 3 steps) to 46 s (28 atoms, 49 k-points, 4 steps) on 16 vCPUs, summing to 89 s.", "r²SCAN single point, 2 runs (cell with vacuum): 54 s (28 atoms, 121 k-points) and 55 s (16 atoms, 225 k-points) on 16 vCPUs (Intel Xeon).", "r²SCAN single point, 4 runs: from 19 s (4 atoms, 4,050 k-points) to 92 s (16 atoms, 225 k-points, cell with vacuum) on 4 vCPUs (Intel Xeon), summing to 3.0 min.", "Together these used 99 vCPU-minutes.", "These runs were for 3 cuts of its faces together."]}}